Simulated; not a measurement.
{"formula": "Zr2AlSn", "space_group": "P2_1/m", "property": "Mössbauer parameters", "of": {"nucleus": "119Sn"}, "method": {"name": "r²SCAN", "program": "dft", "known_error": "In our tests its isomer shifts missed 27 measured ones by 0.12 mm/s on average, and its splittings were typically a quarter off, and too large for tin(II)."}, "notes": ["The parameters are for atoms at rest. Velocities are for the γ ray of 23.87 keV. The splitting has the sign of eQVzz, for the excited level's tabulated quadrupole moment Q of −132 mb (Stone, IAEA, INDC(NDS)-0833, 2021).", "The isomer shift is against CaSnO₃ or SnO₂, from the density at the nucleus by a straight line that is fitted to the measured shifts of 27 sites. How well it ranks similar crystals hasn't been tested.", "Spin–orbit coupling is left out, which can move the gradients at and beside Sn. In our tests it moved some heavy elements' by next to nothing, and Bi's in Bi₂Se₃ by over half."], "structure": {"cell": {"a": 5.676, "b": 4.045, "c": 7.973, "beta": 110.61}, "sites": [["Zr", "2e", 0.2304, 0.25, 0.4339], ["Zr", "2e", 0.6981, 0.25, 0.9226], ["Al", "2e", 0.6228, 0.25, 0.2936], ["Sn", "2e", 0.1177, 0.25, 0.7906]], "relaxed_in": "r²SCAN", "starting_structure": "a guess, made by putting other elements into a known structure and scaling its cell"}, "values": {"sites": {"Sn": {"isomer_shift_mm_per_s": 1.67, "quadrupole_splitting_mm_per_s": 0.22, "Vzz_1e21_V_per_m2": -2.59, "asymmetry": 0.53, "Vzz_axis": "at 81° to its shortest bond (to Al)"}}}, "ground_state": {"method": "r²SCAN", "program": "dft", "energy_above_hull_meV_per_atom": 89, "magnetic_order": "none"}, "notes_on_the_results": {"notes": ["By Löwdin's projections, Sn's valence shell holds 1.24 s and 3.06 p electrons, of which the p orbital along the axis of Vzz holds 1.06 electrons, and the two across it 1.00 each on average. These counts move charge from anions to cations, so they compare only between sites with like neighbours, and to about 0.03 electron. In our tests an imbalance of under 0.2 electron followed the gradient poorly. In a few test crystals an s electron was worth about +3.6 mm/s of shift, and a p electron −0.4."]}, "run_times": {"this_property": ["r²SCAN single point with electric field gradients, 2 runs (8 atoms): 12 s (1,080 k-points) and 26 s (2,304 k-points) on 16 vCPUs (AMD EPYC).", "r²SCAN single point (8 atoms, 560 k-points): 10 s on 16 vCPUs (AMD EPYC).", "Together these used 13 vCPU-minutes."]}}